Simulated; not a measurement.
{"what": "The least recoil energy that knocks Al off a surface, as in sputtering and in the ion step of plasma atomic layer etching", "surface": "bare Al(110), then modified (added Cl: 4 in the cell, or 4.4 per nm²)", "kick": "It's given to the Al atom, along the outward normal.", "series": "Other records change the material, its ending, the modifier, its coverage, the kicked atoms or the angle.", "method": "Born–Oppenheimer molecular dynamics in plane-wave PAW DFT, with r²SCAN in VASP, a cutoff of 400 eV and no dipole correction. It has a shifted 2×2 mesh, Gaussian smearing of 0.2 eV, whose free energy it follows, and the PAW files Al and Cl.", "search": "The kicked atoms are given one common velocity, and the rest start still, at 0 K. Velocity Verlet moves them on VASP's forces, with no thermostat and a time step that keeps each move under about 0.1 Å. As bonds stretch, the electrons are solved again from spin-polarised starts, and a lower state is taken. A trial near the threshold then goes back to about where that state became the lower. The energy that it still gains is added to the outward motion of the kicked atoms and their ligands. A trial ends once the leading atom has turned back, or has come clear, with whatever it carries, by 2.5 Å more than the covalent radii's sum and at least 4 Å, or by 0.8 Å less once it's over the whole slab and pulled by under 0.2 eV/Å. One that does neither in 1.6 ps or 700 steps, or that nears the slab's next image, counts as not leaving. One that is clear counts as leaving if it has energy to spare. That is its kinetic energy along the normal, less the binding that remains and the numerical drift of the total energy, of which a hot molecule, or one with atoms that weren't kicked, is charged only its rise's share. The binding comes from the slab and the fragment calculated apart, each neutral and as it stands. Kicks are tried until one that takes it off and one that doesn't lie within 6%. That assumes that a stronger kick never does less, which can fail where the atom runs into others or can take them with it. Where that seemed likely, a weaker kick was tried too.", "limits": "This is one site and one direction, and counts only the first flight. What leaves is taken to be neutral, and the electrons stay in their lowest state that was found. Their total spin is free to change, which a real flight may be too quick for, and would then cost more. There are no vibrations, which would spread the threshold, and no spin–orbit coupling, which would lower it for a heavy open-shell atom. It isn't the ion energy at which sputtering begins, since an ion passes on only part of its energy, and that has to be turned outwards.", "check_against_measurements": "Three thresholds in r²SCAN were checked against electron-beam damage. A threshold's largest part is the energy to free an atom, which was checked by 24 elements' cohesive energies, without zero-point or spin–orbit terms. In r²SCAN those are a mean of 0.36 eV (6%) off, and the differences between elements 0.51 eV (25%), of which 94% have the right sign. The three thresholds meet the marks that were set beforehand, but those differences miss theirs, of 20%, so a comparison between elemental solids is rough. Al's own cohesive energy is 3.61 eV, 6.5% over the measured one (Kittel, 2005). Its bonds to other elements weren't checked.", "slab": "Al₆₄Cl₄, over 90 Å². The slab was cut from the bulk crystal, with 8 atomic layers. The lowest 3 are held at the bulk's places. The modified layer is the lowest, in r²SCAN+rVV10 in our DFT code, of those that learned potentials proposed after 6,482 trial structures. A plasma leaves a layer that is less ordered, and often thicker. Its lattice is r²SCAN+rVV10's, from our DFT code. Its free atoms were relaxed in r²SCAN in VASP, to a largest force of 0.03 eV/Å.", "threshold_in_r²SCAN": {"eV": 9.89, "between_eV": [9.886, 10.26], "found": "where the spare energy vanishes, by interpolation", "the_Al_leaves_just_above_it_as": "Al", "ratio_to_the_frozen_removal_energy": 2.39}, "the_kicked_atoms": {"about": "In r²SCAN, before the kick. Bonds are judged by distance, up to 1.25 times the covalent radii's sum, but none is counted between a compound's cations, and only one for an H on a non-metal. Bader's charges scatter by about 0.1 e between like atoms.", "kicked_mass_Da": 27.0, "depth_of_the_Al_under_the_highest_atom_Å": 2.12, "bonds_to_the_rest_Å": {"Al–Al": [2.81, 2.81, 2.81, 2.81, 2.9, 2.9, 2.94], "Al–Cl": [2.47, 2.48]}, "in_the_way": "Going straight, a kicked Al would pass 1.71 Å from Cl 66. They're 2.47 Å apart at rest, and their covalent radii sum to 2.23. So it probably has to squeeze past, and the threshold may not be a measure of its bonds alone.", "Bader_charges_e": {"the_kicked_Al": 0.66, "mean_of_the_atoms_that_hold_it": {"Al": 0.16, "Cl": -0.86}}}, "frozen_removal_energy": {"about": "The energy to take the kicked atoms far away with every atom frozen, theirs and the slab's, as single points on the r²SCAN structure. The slab and the free atoms are each neutral, and each the lowest that a few starting spins led to. The other methods start from r²SCAN's electronic states, and only rVV10 has long-range dispersion. Nothing relaxes, so it's more than a desorption energy.", "eV": {"r²SCAN": 4.14, "r²SCAN+rVV10": 4.32, "PBEsol": 4.46, "RPBE": 3.5}, "the_methods": "agree that it costs energy", "spread_eV": 0.97, "spread_%_of_r²SCAN's": 23.4, "moments_in_r²SCAN_μB": {"free Al": 1, "the slab that is left": 0.08}}, "trials_in_r²SCAN": [{"kick_eV": 6.096, "outcome": "the Al turned back", "after_fs": 341, "steps_calculated": 102, "highest_rise_Å": 4.47, "drift_of_the_total_energy_%_of_the_kick": -0.6}, {"kick_eV": 7.62, "outcome": "the Al turned back", "after_fs": 345, "steps_calculated": 110, "highest_rise_Å": 4.78, "drift_of_the_total_energy_%_of_the_kick": 0.1}, {"kick_eV": 8.44, "outcome": "the Al turned back", "after_fs": 364, "steps_calculated": 119, "highest_rise_Å": 5.06, "drift_of_the_total_energy_%_of_the_kick": 0.0}, {"kick_eV": 9.525, "outcome": "the Al turned back", "after_fs": 379, "steps_calculated": 130, "highest_rise_Å": 6.44, "gained_by_changes_of_spin_state_eV": 0.03, "drift_of_the_total_energy_%_of_the_kick": 0.8}, {"kick_eV": 9.886, "outcome": "Al comes clear, but would fall back", "after_fs": 177, "steps_calculated": 77, "highest_rise_Å": 5.22, "kinetic_energy_along_the_normal_eV": 0.38, "binding_that_remains_eV": 0.36, "spare_eV": 0.0, "gained_by_changes_of_spin_state_eV": 0.04, "drift_of_the_total_energy_%_of_the_kick": 0.2}, {"kick_eV": 10.26, "outcome": "Al leaves", "after_fs": 170, "steps_calculated": 66, "highest_rise_Å": 5.49, "kinetic_energy_along_the_normal_eV": 0.48, "binding_that_remains_eV": 0.45, "spare_eV": 0.17, "gained_by_changes_of_spin_state_eV": 0.03, "drift_of_the_total_energy_%_of_the_kick": -1.4}, {"kick_eV": 11.05, "outcome": "Al leaves", "after_fs": 128, "steps_calculated": 60, "highest_rise_Å": 5.32, "kinetic_energy_along_the_normal_eV": 1.08, "binding_that_remains_eV": 0.75, "spare_eV": 0.36, "gained_by_changes_of_spin_state_eV": 0.04, "drift_of_the_total_energy_%_of_the_kick": -0.3}, {"kick_eV": 12.81, "outcome": "Al leaves", "after_fs": 98, "steps_calculated": 64, "highest_rise_Å": 5.54, "kinetic_energy_along_the_normal_eV": 2.71, "binding_that_remains_eV": 1.1, "spare_eV": 1.61, "gained_by_changes_of_spin_state_eV": 0.03, "drift_of_the_total_energy_%_of_the_kick": 0.1}, {"kick_eV": 14.76, "outcome": "Al leaves", "after_fs": 82, "steps_calculated": 66, "highest_rise_Å": 5.73, "kinetic_energy_along_the_normal_eV": 4.91, "binding_that_remains_eV": 0.98, "spare_eV": 3.99, "drift_of_the_total_energy_%_of_the_kick": -0.4}], "the_slowest_flight_that_left": {"about": "In r²SCAN, after the kick of 10.26 eV. The rise, the kinetic energy and the pull are along the normal, for the centre of mass of the kicked atoms with any ligands that hung on them, less any that have broken away. Their moment is that within the PAW spheres, which hold only part of it.", "columns": ["fs", "rise_Å", "kinetic_energy_eV", "the_cell's_potential_energy_eV", "pull_back_eV_per_Å", "moment_μB"], "rows": [[6.36, 0.54, 9.42, 0.83, 3.56, 0.0], [13.4, 1.07, 6.27, 3.53, 7.81, 0.0], [21.08, 1.5, 3.14, 4.37, 5.63, 0.0], [34.41, 2.01, 1.51, 2.92, 1.22, 0.14], [50.57, 2.51, 1.19, 3.71, 0.25, 0.0], [68.32, 3.02, 1.14, 4.87, 0.06, 0.0], [86.51, 3.53, 1.08, 6.02, 0.16, 0.0], [106.32, 4.07, 0.97, 7.13, 0.28, 0.0], [123.97, 4.52, 0.82, 7.96, 0.38, 0.0], [147.08, 5.04, 0.61, 8.3, 0.39, 0.0]], "hardest_pull_eV_per_Å": 7.89, "at_a_rise_of_Å": 1.16, "as_Al_comes_clear": {"angle_from_the_normal_deg": 5, "kinetic_energy_of_its_sideways_motion_eV": 0.0, "kinetic_energy_of_the_slab_eV": 3.17, "largest_move_of_an_atom_of_the_slab_Å": 2.82}}, "least_energy_of_a_particle_that_could_give_the_kick": {"about": "By the kinematics of one elastic head-on collision, from the r²SCAN threshold. They hold only for one direct hit from behind the atom, as by an electron that has crossed a thin foil, and aren't thresholds for a plasma's ions.", "an_ion_eV": {"He": 22.0, "Ne": 10.1, "Ar": 10.3, "Kr": 13.4, "Xe": 17.5}, "an_electron_keV": 110.0}, "tests_of_the_method": {"The frozen removal energy in r²SCAN on a shifted 3×4 mesh": {"eV": 4.09, "difference_eV": -0.05, "difference_%": -1.2}, "The whole search in PBEsol, on the slab relaxed in it at the same lattice": {"eV": 10.75, "difference_eV": 0.87, "difference_%": 8.8, "between_eV": [10.7, 11.29]}, "The whole search in RPBE, on the slab relaxed in it at the same lattice": {"eV": 7.31, "difference_eV": -2.57, "difference_%": -26.0, "between_eV": [7.118, 7.51]}}, "structure": {"about": "In Å, with atoms counted from 0.", "cell": [[11.281, 0.0, 0.0], [0.0, 7.977, 0.0], [0.0, 0.0, 26.1]], "symbols": ["Al", "Al", "Al", "Al", "Al", "Al", "Al", "Al", "Al", "Al", "Al", "Al", "Al", "Al", "Al", "Al", "Al", "Al", "Al", "Al", "Al", "Al", "Al", "Al", "Al", "Al", "Al", "Al", "Al", "Al", "Al", "Al", "Al", "Al", "Al", "Al", "Al", "Al", "Al", "Al", "Al", "Al", "Al", "Al", "Al", "Al", "Al", "Al", "Al", "Al", "Al", "Al", "Al", "Al", "Al", "Al", "Al", "Al", "Al", "Al", "Al", "Al", "Al", "Al", "Cl", "Cl", "Cl", "Cl"], "positions": [[1.41, 1.994, 2.0], [1.41, 5.983, 2.0], [4.23, 1.994, 2.0], [4.23, 5.983, 2.0], [7.051, 1.994, 2.0], [7.051, 5.983, 2.0], [9.871, 1.994, 2.0], [9.871, 5.983, 2.0], [2.82, 3.988, 3.41], [2.82, 0.0, 3.41], [5.64, 3.988, 3.41], [5.64, 0.0, 3.41], [8.461, 3.988, 3.41], [8.461, 0.0, 3.41], [0.0, 3.988, 3.41], [0.0, 0.0, 3.41], [4.23, 5.983, 4.82], [4.23, 1.994, 4.82], [7.051, 5.983, 4.82], [7.051, 1.994, 4.82], [9.871, 5.983, 4.82], [9.871, 1.994, 4.82], [1.41, 5.983, 4.82], [1.41, 1.994, 4.82], [5.64, 0.0, 6.228], [5.64, 3.989, 6.235], [8.458, 0.0, 6.238], [8.445, 3.989, 6.242], [0.0, 0.0, 6.245], [0.0, 3.989, 6.278], [2.822, 0.0, 6.238], [2.835, 3.989, 6.242], [7.04, 2.006, 7.72], [7.04, 5.971, 7.72], [9.866, 1.981, 7.72], [9.866, 5.996, 7.719], [1.414, 1.982, 7.72], [1.414, 5.996, 7.719], [4.24, 2.007, 7.721], [4.24, 5.971, 7.721], [8.448, 3.989, 9.13], [8.458, 0.0, 9.091], [-0.001, 3.99, 9.119], [-0.001, 0.0, 9.17], [2.832, 3.989, 9.13], [2.822, 0.001, 9.091], [5.64, 3.989, 9.156], [5.64, 0.0, 9.127], [9.889, 5.959, 10.619], [9.889, 2.019, 10.618], [1.39, 5.959, 10.619], [1.39, 2.019, 10.619], [4.235, 6.003, 10.62], [4.235, 1.975, 10.62], [7.044, 6.004, 10.62], [7.044, 1.974, 10.619], [-0.001, 0.001, 12.028], [-0.001, 3.989, 12.056], [2.806, 0.001, 11.805], [2.897, 3.989, 11.914], [5.64, 0.002, 12.039], [5.639, 3.989, 11.909], [8.474, 0.001, 11.805], [8.381, 3.989, 11.914], [9.57, 3.99, 13.847], [5.638, 0.005, 14.181], [1.706, 3.99, 13.846], [-0.001, 0.004, 14.173]], "held_atoms": [0, 1, 2, 3, 4, 5, 6, 7, 8, 9, 10, 11, 12, 13, 14, 15, 16, 17, 18, 19, 20, 21, 22, 23], "kicked_atoms": [57], "direction_of_the_kick": [0, 0, 1], "moves_of_over_0.2_Å_by_the_end_of_the_trial_at_10.26_eV": {"Al 40": [0.06, 0.0, 0.24], "Al 44": [-0.06, 0.0, 0.24], "Al 48": [-0.02, -0.07, 0.2], "Al 49": [-0.02, 0.08, 0.19], "Al 50": [0.02, -0.08, 0.2], "Al 51": [0.02, 0.08, 0.2], "Al 57": [0.09, -0.02, 5.49], "Al 59": [0.36, 0.0, 1.49], "Al 63": [-0.38, 0.0, 1.52], "Cl 64": [-2.43, 0.0, 1.42], "Cl 66": [2.39, 0.0, 1.49]}}, "run_times": ["r²SCAN relaxation in VASP (68 atoms): 930 s on 32 vCPUs (AMD EPYC).", "single point in VASP (r²SCAN), 9 runs (67 to 68 atoms): 131 to 1,037 s each on 32 vCPUs (AMD EPYC, Intel Xeon).", "single points of a free atom or molecule in VASP, in several spin states (r²SCAN) (1 atoms): 30 s on 16 vCPUs (AMD EPYC).", "a leg of a r²SCAN trajectory in VASP, 15 runs (68 atoms): 1,851 to 7,798 s each on 32 vCPUs (AMD EPYC, Intel Xeon).", "PBEsol relaxation in VASP (68 atoms): 289 s on 32 vCPUs (Intel Xeon).", "a leg of a PBEsol trajectory in VASP, 3 runs (68 atoms): 1,658 to 2,431 s each on 32 vCPUs (AMD EPYC, Intel Xeon).", "single point in VASP (PBEsol), 3 runs (67 atoms): 142 to 296 s each on 32 vCPUs (AMD EPYC, Intel Xeon).", "single points of a free atom or molecule in VASP, in several spin states (PBEsol) (1 atoms): 18 s on 16 vCPUs (AMD EPYC).", "RPBE relaxation in VASP (68 atoms): 381 s on 32 vCPUs (AMD EPYC).", "a leg of a RPBE trajectory in VASP, 6 runs (68 atoms): 1,894 to 4,901 s each on 32 vCPUs (AMD EPYC, Intel Xeon).", "single point in VASP (RPBE), 5 runs (67 atoms): 164 to 274 s each on 32 vCPUs (AMD EPYC, Intel Xeon).", "single points of a free atom or molecule in VASP, in several spin states (RPBE) (1 atoms): 14 s on 16 vCPUs (Intel Xeon).", "single points in VASP (r²SCAN, r²SCAN+rVV10, PBEsol, RPBE), 2 runs (67 to 68 atoms): 200 to 263 s each on 32 vCPUs (AMD EPYC).", "single points of a free atom or molecule in VASP, in several spin states (r²SCAN, r²SCAN+rVV10, PBEsol, RPBE) (1 atoms): 40 s on 16 vCPUs (AMD EPYC).", "r²SCAN single point in VASP, with Bader's charges by critic2 (68 atoms): 165 s on 32 vCPUs (Intel Xeon)."]}